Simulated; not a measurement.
{"formula": "Cu3Zn2Al8", "space_group": "Cmmm", "property": "Bader charges", "method": {"name": "r²SCAN, with Bader's analysis of the density", "program": "our DFT code", "known_error": "In our tests on over 100 crystals, our DFT code's and VASP's mean charges of an element differed by 0.01 e in the median, and by about 0.3 e at most, in perchlorates, where our DFT code's match a calculation with all the electrons."}, "notes": ["Sites are numbered by element in the order of the structure's list, and are given only where an element's atoms differ by 0.05 e or more.", "A Bader charge is not an oxidation state: in a salt it's usually smaller, and in an alloy it also counts how the atoms share the space.", "Our own script averages the atoms' charges, and gives any maximum of the density on a bond between two like atoms of a non-metal or metalloid to those atoms.", "Electrons between the atoms, as in an electride, count as an atom's unless the density has a maximum there."], "values": {"mean_charges_e": {"Cu": -2.0, "Zn": -2.32, "Al": 1.33}, "charges_of_unlike_sites_e": {"Cu1": -1.01, "Cu2": -2.5, "Al1": 1.3, "Al2": 1.39, "Al3": 1.32}, "mean_basin_volumes_Å3": {"Cu": 22.0, "Zn": 26.3, "Al": 10.5}}, "structure": {"cell": {"a": 8.24, "b": 11.956, "c": 4.118}, "sites": [["Cu", "2a", 0, 0, 0], ["Cu", "4h", 0.2469, 0, 0.5], ["Zn", "4i", 0, 0.254, 0], ["Al", "4j", 0, 0.1293, 0.5], ["Al", "4j", 0, 0.3823, 0.5], ["Al", "8p", 0.2457, 0.3767, 0]], "relaxed_in": "r²SCAN", "starting_structure": "a calculated one from the Alexandria database"}, "ground_state": {"method": "r²SCAN", "program": "our DFT code", "energy_above_hull_meV_per_atom": 82, "magnetic_order": "none"}, "run_times": {"this_property": ["Our DFT code, r²SCAN single point with Bader charges (13 atoms, 432 k-points): 16 s on 16 vCPUs (AMD EPYC)."]}}